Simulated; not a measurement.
{"film": "amorphous In–Ga oxide (In:Ga = 3:1)", "defect": "an oxygen vacancy", "method": "Plane-wave PAW DFT in VASP 6.6.1, with the potentials In_d, Ga_d_GW, Zn, O and H, at 450 eV, in a periodic amorphous cell of about 72 metal atoms, made self-consistent at the one k-point (¼, ¼, ¼). Each run begins with a rough one in PBEsol, which in a charged cell gives a BRMIX warning, as it starts from neutral atoms. Every run is a single point at a structure that r²SCAN relaxed in our DFT code, in a cell that a learned potential had quenched. A defect's structure is a minimum from a search about one site. It needn't be the lowest there, nor its charge the stable one. The cell has one defect for about 100 O, and a uniform background cancels any charge. Its O are matched to the perfect film's by the least movement, which also names any vacant site, and a distance from the defect is from the nearest of that site and its H. The O K edge is the absorption of X-rays by one O's 1s electron, in the dipole approximation, as the mean of three polarisations. The cell is made self-consistent, without spin, with a whole 1s electron or half of one taken from that O and from the cell, in the meta-GGA r²SCAN or LAK. With that density held, the empty levels are found at four special k-points. A line's energy is its level, plus the cost in total energy of the whole hole in the same functional, plus one constant for each method, which puts crystalline ZnO's highest peak at 537.6 eV, the median of seven published spectra, which span 1.1 eV. Lines are Gaussians, 1 eV wide at half height, and there are no vibrations or excitations of a second electron. Everything is for 528 to 548 eV. The edge is where the cross-section first reaches 0.25 Mb, the mean energy is weighted by it, and a peak is a maximum that stands out by 3% of the highest. An initial-state shift is the depth of r²SCAN's 1s level with no hole, less the mean in the perfect cell. For that, the levels of the half of the atoms that lie furthest from the defect are aligned with the perfect cell's. The O is the hydroxyl's, or at a vacancy the one within 4 Å whose level the vacancy changes most, up or down. It's compared with the O at the same site of the perfect film. A film's spectrum would be the mean over all its O. In, Ga and Zn count as bonded to O within 2.65, 2.35 and 2.5 Å, and to H within 2.45, 2.2 and 2.25, and H to O within 1.3.", "film's_making": "The film is modelled by 8 cubic, periodic and stoichiometric cells of 180 atoms, with no surface and no hydrogen of their own. A learned potential cooled each from a melt, at 10 K/ps from 1,900 to 700 K, at no pressure. r²SCAN relaxed the cells to zero pressure, though a cube keeps a shear stress of about 1 GPa, and aged them: it put a vacancy (neutral, and +2) or a proton at each O, or a hydride beside each metal atom, relaxed, undid that and relaxed again, and kept any form that was over 0.04 eV lower with no O–O or metal–metal bond. A wider search can still find lower ones. A sputtered or ALD film isn't made so, and its structure may differ.", "known_errors": "At three sites in r²SCAN with a whole hole, a 3×3×3 mesh in place of the four k-points changed the cross-section by 1% on average, and moved the edge and peaks by at most 0.1 eV, though a faint peak can come or go. No larger cell was tried, and no second code has repeated a spectrum.", "lab_check": "Six measured peaks of crystalline β-Ga₂O₃, In₂O₃ and Mg(OH)₂ were compared with our nearest ones. On the scale that we had fixed beforehand, from the highest peaks of ZnO and MgO, r²SCAN's with a whole hole were 1.0 eV off on average, or 30% of the peaks' spacing, which misses our bar of 15%. That matched different peaks of MgO, so after seeing the spectra we set the scale here on ZnO alone. On it the miss is 0.5 eV (15%) with a whole hole in either functional, which is no fresh test. Half a hole does as well on the oxides, but gives no separate first peak in the hydroxide. The heights weren't checked, and we found no measured spectrum of a film like these or of a defect.", "series": "O K edges: oxygen vacancies in amorphous In–Ga oxide (In:Ga = 3:1)", "cell": {"name": "cell 4, site 170", "atoms_with_no_defect": "In54 Ga18 O108", "side_Å": 13.26, "film's_density_g/cm³": 6.51}, "charge": "0", "metals_about_the_vacant_site_in_the_perfect_film": "In3", "atoms_within_4_Å_of_the_defect_or_described_below,_by_their_numbers_in_this_cell,_xyz_in_Å": "the vacant site: 0.00 0.00 0.00; In 12: 1.32 -0.86 -0.65; In 23: -0.96 -1.07 1.35; In 20: -1.50 1.40 -0.64; O 98: 2.50 -0.15 1.18; O 121: -2.70 0.14 0.60; O 114: -1.98 -0.17 -2.08; O 128: -0.50 0.59 2.86; O 170: 1.11 -2.74 0.23; O 76: 0.04 2.52 -1.61; O 160: 1.94 0.35 -2.28; O 93: -0.99 2.97 0.93; O 117: -1.92 -2.65 0.04; O 102: 0.47 -2.03 2.71; O 112: 0.29 -2.24 -2.89; In 2: -3.25 -1.41 -1.05; In 19: 1.62 -0.35 3.34; In 0: 0.16 2.66 2.66; In 42: 3.29 1.74 0.58; O 77: 1.84 3.05 1.34; In 24: -0.19 -3.80 -0.85; In 27: 0.78 1.76 -3.44; O 151: 3.23 -1.90 -1.30", "about_this_form": ["This form is a minimum in r²SCAN, but not in HSE06. Relaxing it in HSE06 in our DFT code led to another structure, with a move of 0.6 Å and a formation energy about 0.1 eV lower. All values here, HSE06's included, are at r²SCAN's structure.", "In r²SCAN this form's highest filled level lies over the conduction edge or within 0.3 eV of it, so in a larger cell the band may take its electrons."], "O": "atom 98", "is": "the most changed O within 4 Å", "neighbours_(and_how_many_O_each_metal_has)": "In at 2.14 Å (5 O), In at 2.18 Å (6 O), In at 2.29 Å (4 O), In at 2.34 Å (6 O)", "from_the_defect_Å": 2.76, "in_the_perfect_film": "In at 2.11 Å (5 O), In at 2.11 Å (6 O), In at 2.22 Å (6 O)", "moved_from_there_Å": 0.2, "initial-state_shift_in_r²SCAN_eV": 0.4, "of_which_the_change_from_the_perfect_film_eV": 0.44, "absorption_in_the_perfect_film": {"cross-section_in_Mb_at_every_0.5_eV_from_528_eV": {"r²SCAN, whole hole": "0.00 0.00 0.00 0.00 0.02 0.06 0.16 0.34 0.61 0.91 1.12 1.13 0.87 0.59 0.50 0.58 0.63 0.62 0.65 0.64 0.65 0.68 0.69 0.65 0.53 0.43 0.39 0.36 0.35 0.36 0.34 0.29 0.25 0.22 0.21 0.19 0.21 0.24 0.28 0.31 0.34", "r²SCAN, half a hole": "0.00 0.00 0.00 0.01 0.04 0.11 0.22 0.38 0.59 0.86 1.18 1.30 1.02 0.72 0.66 0.70 0.72 0.76 0.76 0.76 0.83 0.87 0.90 0.83 0.68 0.59 0.52 0.48 0.46 0.43 0.38 0.32 0.28 0.25 0.22 0.22 0.25 0.28 0.30 0.33 0.37", "LAK, whole hole": "0.00 0.00 0.00 0.00 0.02 0.07 0.17 0.35 0.62 0.91 1.07 1.09 0.86 0.61 0.51 0.56 0.60 0.59 0.62 0.62 0.61 0.65 0.66 0.62 0.52 0.42 0.38 0.36 0.36 0.37 0.34 0.29 0.24 0.22 0.21 0.19 0.20 0.24 0.28 0.31 0.34"}, "peaks_in_eV_(and_Mb)": {"r²SCAN, whole hole": "533.3 (1.16), 538.8 (0.69)", "r²SCAN, half a hole": "533.4 (1.31), 539.0 (0.90)", "LAK, whole hole": "533.3 (1.11), 538.9 (0.66)"}, "edge_eV": {"r²SCAN, whole hole": 531.28, "r²SCAN, half a hole": 531.12, "LAK, whole hole": 531.25}, "mean_energy_eV": {"r²SCAN, whole hole": 537.7, "r²SCAN, half a hole": 537.78, "LAK, whole hole": 537.69}}, "absorption_with_the_defect": {"cross-section_in_Mb_at_every_0.5_eV_from_528_eV": {"r²SCAN, whole hole": "0.00 0.00 0.00 0.00 0.01 0.06 0.19 0.35 0.50 0.74 1.04 1.11 0.89 0.73 0.78 0.79 0.66 0.62 0.69 0.70 0.64 0.60 0.59 0.55 0.49 0.44 0.41 0.37 0.35 0.33 0.31 0.31 0.30 0.25 0.23 0.20 0.19 0.21 0.25 0.27 0.28", "r²SCAN, half a hole": "0.00 0.00 0.00 0.01 0.06 0.15 0.27 0.39 0.54 0.78 1.08 1.21 1.02 0.88 0.94 0.88 0.78 0.84 0.87 0.84 0.81 0.78 0.77 0.72 0.64 0.57 0.52 0.48 0.44 0.38 0.38 0.37 0.33 0.29 0.24 0.22 0.23 0.26 0.28 0.28 0.32", "LAK, whole hole": "0.00 0.00 0.00 0.00 0.01 0.07 0.20 0.35 0.51 0.76 1.03 1.06 0.85 0.71 0.76 0.78 0.65 0.60 0.66 0.67 0.61 0.57 0.55 0.53 0.47 0.43 0.40 0.37 0.35 0.33 0.32 0.32 0.30 0.25 0.23 0.20 0.18 0.21 0.25 0.27 0.28"}, "peaks_in_eV_(and_Mb)": {"r²SCAN, whole hole": "533.3 (1.12), 535.3 (0.81), 537.3 (0.71)", "r²SCAN, half a hole": "533.4 (1.21), 535.1 (0.94), 536.9 (0.88)", "LAK, whole hole": "533.3 (1.09), 535.3 (0.79), 537.3 (0.68)"}, "edge_eV": {"r²SCAN, whole hole": 531.19, "r²SCAN, half a hole": 530.92, "LAK, whole hole": 531.16}, "mean_energy_eV": {"r²SCAN, whole hole": 537.62, "r²SCAN, half a hole": 537.65, "LAK, whole hole": 537.62}}, "change_from_the_perfect_film_eV": {"edge": {"r²SCAN, whole hole": -0.09, "r²SCAN, half a hole": -0.2, "LAK, whole hole": -0.09}, "mean energy": {"r²SCAN, whole hole": -0.08, "r²SCAN, half a hole": -0.13, "LAK, whole hole": -0.07}}, "run_times": ["r²SCAN ground state, with core levels and field gradients, in VASP, 2 runs (179 to 180 atoms): 552 to 571 s each on 16 vCPUs (AMD EPYC, Intel Xeon).", "r²SCAN single point with a core hole, and its absorption at that density, in VASP, 2 runs (179 to 180 atoms): 2,293 to 2,423 s each on 16 vCPUs (AMD EPYC).", "r²SCAN single point with half a core hole, and its absorption at that density, in VASP, 2 runs (179 to 180 atoms): 2,042 to 4,197 s each on 16 vCPUs (Intel Xeon).", "LAK single point with a core hole, and its absorption at that density, in VASP, 2 runs (179 to 180 atoms): 2,696 to 2,763 s each on 16 vCPUs (Intel Xeon).", "LAK ground state, with core levels and field gradients, in VASP, 2 runs (179 to 180 atoms): 952 to 988 s each on 16 vCPUs (AMD EPYC)."]}